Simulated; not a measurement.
{"formula": "InNp2F8", "space_group": "C2/m", "property": "a calculation that gave no result", "of": {"calculation": "a fit to the energies of spin orders", "settings": {"transition": "Néel"}}, "method": {"name": "a fit to the energies of spin orders, for the crystal as relaxed in r²SCAN+U (U = 1 eV on Np)", "program": "The DFT code for the ground state"}, "notes": ["The remaining notes are on the crystal's structure and ground state.", "The ground state's moments on neptunium are the spins alone, without the orbital moments that spin–orbit coupling brings. The real moments on neptunium, and their order, may be quite different, or they may vanish.", "r²SCAN+U can choose the wrong magnetic order, or give one to a crystal that really has none."], "caution": "The crystal's structure or ground state is in some doubt; see the notes after the results.", "structure": {"cell": {"a": 7.228, "b": 11.017, "c": 4.463, "beta": 99.73}, "sites": [["In", "2a", 0, 0, 0], ["Np", "4h", 0, 0.3224, 0.5], ["F", "4g", 0, 0.2663, 0], ["F", "4i", 0.3963, 0, 0.2362], ["F", "8j", 0.191, 0.1474, 0.5753]], "relaxed_in": "r²SCAN+U (U = 1 eV on Np)", "starting_structure": "a calculated one from the Alexandria database"}, "ground_state": {"method": "r²SCAN+U", "program": "dft", "energy_above_hull_meV_per_atom": 117, "magnetic_order": "antiferromagnetic"}, "notes_on_the_results": {"notes": ["Its orbitals are filled differently from cell to cell, so other orders of its spins wouldn't differ by their spins alone.", "The remaining notes are on the crystal's structure and ground state.", "An order of the f orbitals strains the crystal by up to 0.3% and shifts atoms by up to 0.07 Å, which is averaged out in the structure that is given.", "The ground state's band edges weren't searched for again with spin–orbit coupling, so its gap with that may be too wide."]}}